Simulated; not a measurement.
{"formula": "VCrGaC", "space_group": "P-6m2", "property": "altermagnetism and spin splitting", "method": {"name": "r²SCAN", "program": "dft", "known_error": "Its classing of a given order agreed with a second analysis for all 137 antiferromagnets in our tests, so it is as sure as the calculated order and structure."}, "notes": ["The remaining notes are on the crystal's structure and ground state.", "r²SCAN puts the magnetic metals Cr, Fe and Co too low in energy beside many of their compounds, so one that has been made can seem unstable, most of all where that element is among its competing phases.", "r²SCAN can give a metal moments that are too large, or that the real one lacks, and can choose the wrong order."], "caution": "The crystal's structure or ground state is in some doubt; see the notes after the results.", "structure": {"cell": {"a": 2.907, "c": 12.695}, "sites": [["V", "2g", 0, 0, 0.3347], ["Cr", "2h", "1/3", "2/3", 0.163], ["Ga", "1a", 0, 0, 0], ["Ga", "1d", "1/3", "2/3", 0.5], ["C", "2i", "2/3", "1/3", 0.2474]], "relaxed_in": "r²SCAN", "starting_structure": "a calculated one from the Open Quantum Materials Database"}, "values": {"is_altermagnet": false, "largest_spin_moment_within_a_sphere_μB": 1.54, "best_other_order_less_best_altermagnet_meV_per_magnetic_atom": -125}, "ground_state": {"method": "r²SCAN", "program": "dft", "energy_above_hull_meV_per_atom": 25, "magnetic_order": "antiferromagnetic"}, "notes_on_the_results": {"notes": ["In the calculated order, spins are opposed in 2/3 of the Cr–Cr pairs at 2.91 Å and in none at 4.14 Å. The real crystal's pattern can be another.", "It isn't an altermagnet, since a translation takes one spin's atoms to the other's, which makes the two spins' bands the same at every k-point. Of the orders that were searched, the best altermagnet lies 125 meV per Cr higher. That compares the best order of each sort on the structure and k-points of the search's rougher runs, and so leaves out what each gains by relaxing.", "The remaining notes are on the crystal's structure and ground state.", "A non-collinear magnetic order, of which none was calculated, is likely to be lower.", "In its magnetic order, a distortion strains the crystal by up to 0.3% and shifts atoms by up to 0.01 Å, which is averaged out in the structure that is given."]}}